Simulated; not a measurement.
{"formula": "TaO(PO4)", "space_group": "Cc", "property": "effective masses", "method": {"name": "r²SCAN without spin–orbit coupling or phonons, as the bare bands' conductivity masses, averaged over each edge's carriers at 300 K", "program": "The DFT code and BoltzTraP2 26.3.1", "known_error": "We have no test on bands as narrow as its holes', whose masses depend strongly on the functional, and whose real carriers often hop as small polarons, while in our tests the electrons' masses of 12 semiconductors were 8% off HSE06's."}, "notes": ["A carrier's mass is the harmonic mean over directions.", "The distance to the next band is the least at one k-point, among the states within 0.1 eV of the edge.", "Spin–orbit coupling on its heavy atoms can change the masses markedly.", "Coordinates of k are in the reciprocal axes of the conventional cell.", "The remaining notes are on the crystal's structure and ground state.", "In a wide-gap oxide of Ti, V, Nb, Ta, Mo or W, the gap in r²SCAN is typically 0 to 15% below the measured edge of absorption, by our tests."], "caution": "The crystal's structure or ground state is in some doubt; see the notes after the results.", "values": {"electron_mass_mₑ": 1.0, "electron_masses_by_direction_mₑ": {"at 3° from [101]": 0.48, "at 3° from [10−1]": 1.4, "along b": 6.6}, "electron_density_of_states_mass_mₑ": 2.2, "effective_density_of_conduction_states_at_300_K_per_cm3": 8.4e+19, "conduction_bottom_at": "zone-boundary point k = (0.5, 0.5, −0.5)", "distance_to_the_next_conduction_band_eV": 0.23, "hole_mass_mₑ": 3.6, "hole_masses_by_direction_mₑ": {"at 3° from [10−1]": 1.8, "at 3° from [101]": 4.7, "along b": 12}, "hole_density_of_states_mass_mₑ": 9.9, "effective_density_of_valence_states_at_300_K_per_cm3": 7.8e+20, "valence_top_at": "zone-boundary point k = (0.5, 0.5, −0.5)", "distance_to_the_next_valence_band_eV": 0.17}, "structure": {"cell": {"a": 7.442, "b": 7.404, "c": 7.486, "beta": 120.39}, "sites": [["Ta", "4a", 0, 0.247, 0], ["P", "4a", 0.2432, 0.3734, 0.7435], ["O", "4a", 0.0731, 0.4941, 0.5761], ["O", "4a", 0.149, 0.2538, 0.8406], ["O", "4a", 0.2447, 0.1791, 0.2448], ["O", "4a", 0.337, 0.2547, 0.6453], ["O", "4a", 0.4144, 0.4925, 0.9125]], "relaxed_in": "r²SCAN", "starting_structure": "a calculated one from the Open Quantum Materials Database"}, "ground_state": {"method": "r²SCAN", "program": "dft", "energy_above_hull_meV_per_atom": 20, "magnetic_order": "none"}, "notes_on_the_results": {"notes": ["The remaining notes are on the crystal's structure and ground state.", "The crystal lies 20 meV per atom above another structure of this formula, one from the Materials Project in space group Pnma."]}, "run_times": {"this_property": ["r²SCAN single point with band energies, 5 runs (14 atoms, 54 k-points): from 11 s (bands at 88 k-points) to 17 s (bands at 320 k-points) on 16 vCPUs (AMD EPYC), summing to 71 s.", "r²SCAN single point with band energies (14 atoms, 54 k-points, bands at 1 k-point): 11 s on 4 vCPUs (AMD EPYC).", "BoltzTraP2, band interpolation and Boltzmann transport (14 atoms, 9 bands, 615 irreducible k-points): 11 s on 4 vCPUs (AMD EPYC).", "Together these used 20 vCPU-minutes."]}}